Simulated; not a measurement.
{"formula": "CaH2", "space_group": "Pnma", "property": "point defect", "of": {"defect": "Sc on Ca's site"}, "method": {"name": "HSE06 supercell at one k-point, with the atoms held where r²SCAN left them after a search in PBEsol, and corrected for its size", "program": "VASP 6.6.1, with our DFT code for the band gap and the permittivities, and pydefect 0.10.1 for the correction"}, "notes": ["Charges from +1 to −1 were calculated, in a supercell of 72 atoms whose images lie 9.6 Å apart. There, at one mean-value k-point, away from Γ, VASP relaxed eleven defect structures with PBEsol, and then, with r²SCAN, the best at each charge that the defect held. A relaxation stops, often at its first step in the second functional, once it is predicted to gain under 4 meV more in the first or 8 meV in the second, and that gain is counted. One that runs out of steps may have up to 50 meV left. The size correction (after Kumagai and Oba) uses a static permittivity of 10.5 to 11.1 by axis.", "Where Sc has a partly filled d or f shell, its levels are less sure, since its structures and spins come from semilocal functionals, and a hybrid too can misplace such a shell.", "Only the nearest neighbours are listed, so longer bonds may be left out.", "The remaining notes are on the crystal's structure and ground state.", "The gap in r²SCAN is typically 20 to 30% too narrow, by our tests."], "caution": "Some of these results are doubtful; see the notes after them.", "structure": {"cell": {"a": 5.888, "b": 3.555, "c": 6.759}, "sites": [["Ca", "4c", 0.2392, 0.25, 0.1111], ["H", "4c", 0.3557, 0.25, 0.4278], ["H", "4c", 0.4737, 0.25, 0.8238]], "relaxed_in": "r²SCAN", "starting_structure": "a measured one from the Crystallography Open Database"}, "values": {"host_band_gap_eV": 4.05, "stable_charges": [1, 0], "further_charges_may_be_stable": true, "transition_levels": [{"charges": "+1/0", "above_valence_band_eV": null, "below_conduction_band_eV": null}]}, "ground_state": {"method": "r²SCAN", "program": "our DFT code", "energy_above_hull_meV_per_atom": 0, "magnetic_order": "none"}, "notes_on_the_results": {"notes": ["VASP then ran HSE06 on two of the defect's structures and on the perfect cell, with the atoms held. Those are the states that were stable in r²SCAN or might become so, with any other spin that lay lowest in PBEsol but that neither of the two could hold, and the hybrid hasn't tested any other charge. The valence-band top is the perfect cell's highest level, moved by r²SCAN's step from its k-point to the true top, and the gap of 4.1 eV is HSE06's by our DFT code.", "As the Fermi level rises through the gap, the defect's charge goes from +1 to 0. (+1/0) isn't settled: at a charge of 0, the study in r²SCAN, with self-interaction taken out, traps its electron, and the hybrid binds it less than that study does, and by under 0.6 eV if at all, on a structure from that study. It isn't known whether the defect can turn negative.", "Counting from the valence-band top, the study from r²SCAN's energies, in the same gap, has (+1/0) at 2.99 eV. That study's energy at a charge of 0 isn't plain r²SCAN's, whose self-interaction tends to spread a carrier. The trapped electron's energy is taken from its orbital, as calculated in the same structure without that carrier. Not all of that study's levels are settled.", "At a charge of +1, it has 9 H at 2.04 to 2.28 Å, where Ca had 9 H at 2.24 to 2.61 Å.", "With self-interaction taken out, the study in r²SCAN traps an electron 1.07 eV from the conduction-band bottom, at a charge of 0. Methods can differ by half an eV or more on such a carrier, even on one structure.", "These further numbers aren't settled. A state at a charge of 0 isn't counted, since a carrier is bound less than in r²SCAN with its self-interaction taken out. If it is counted, then by HSE06's own states, at +1 and 0, (+1/0) lies 0.58 eV below the conduction-band bottom.", "No starting structure put a second electron into the first one's distortion, so a state with two may lie lower than any here, which would deepen its level or add one.", "HSE06 often makes so wide a gap too narrow, by a few tenths of an eV or, in the widest, by over 2 eV, so levels may lie further from one edge or both than is given, and one just inside the true gap may be missed.", "The remaining notes are on the crystal's structure and ground state.", "Only estimates put some other structures of this formula higher, so one may still be lower. They rest partly on a stored DFT result in VASP's r²SCAN, shifted by a fit to the scale of our DFT code's r²SCAN, and partly on a structure that a learned potential relaxed, and DFT didn't."], "on_the_method": {"known_error": "Twenty donors' levels were 0.13 eV from measured ones on average, but the eight deeper than 0.1 eV were 0.3 off and the worst 1.2."}}, "run_times": {"this_property": ["Our DFT code, r²SCAN single point (12 atoms, 60 k-points): 5 s on 4 vCPUs (AMD EPYC).", "Our DFT code, HSE06 single point with band energies (12 atoms, 54 k-points, bands at 5 k-points): 27 s on 16 vCPUs (AMD EPYC).", "Our DFT code, r²SCAN single point with band energies (12 atoms, 160 k-points, bands at 4 k-points): 8 s on 4 vCPUs (AMD EPYC).", "Our DFT code, r²SCAN DFPT Γ-point phonons, permittivity and Born charges with their ground state (12 atoms, 60 k-points, further k-points of its own for the field's response): 12 s on 16 vCPUs (AMD EPYC).", "pydefect, finite-size charge corrections, 17 runs: 2 to 5 s each on 4 vCPUs, summing to 52 s.", "Its runs, timed or not, include those on the perfect crystal, and the semilocal search for the defect's structures."]}}